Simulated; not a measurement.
{"formula": "Pd2Pt2Zn", "space_group": "Immm", "property": "Bader charges", "method": {"name": "r²SCAN, with Bader's analysis of the density", "program": "our DFT code", "known_error": "In our tests on over 100 crystals, our DFT code's and VASP's mean charges of an element differed by 0.01 e in the median, and by about 0.3 e at most, in perchlorates, where our DFT code's match a calculation with all the electrons."}, "notes": ["A Bader charge is not an oxidation state: in a salt it's usually smaller, and in an alloy it also counts how the atoms share the space.", "Our own script averages the atoms' charges, and gives any maximum of the density on a bond between two like atoms of a non-metal or metalloid to those atoms.", "Electrons between the atoms, as in an electride, count as an atom's unless the density has a maximum there.", "The values leave out spin–orbit coupling."], "structure": {"cell": {"a": 2.774, "b": 3.86, "c": 13.78}, "sites": [["Pd", "4i", 0, 0, 0.2], ["Pt", "4i", 0, 0, 0.4034], ["Zn", "2a", 0, 0, 0]], "relaxed_in": "r²SCAN", "starting_structure": "a calculated one from the Alexandria database"}, "values": {"mean_charges_e": {"Pd": 0.03, "Pt": -0.38, "Zn": 0.7}, "mean_basin_volumes_Å3": {"Pd": 14.5, "Pt": 17.3, "Zn": 10.3}}, "ground_state": {"method": "r²SCAN", "program": "our DFT code", "energy_above_hull_meV_per_atom": 43, "magnetic_order": "none"}, "run_times": {"this_property": ["Our DFT code, r²SCAN single point with Bader charges (5 atoms, 1,280 k-points): 20 s on 4 vCPUs (AMD EPYC)."]}}